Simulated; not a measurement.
{"formula": "RbYbO2", "space_group": "R-3m", "property": "dielectric response", "method": {"name": "r²SCAN finite displacements for the vibrations and the Born charges, by forces and Berry phases, and HSE06 perturbation theory for the electronic permittivity, at 0 K, in its magnetic order", "program": "dft", "known_error": "In our tests of this method on magnetic insulators in which HSE06 gave a value, most of them with a U, the electronic permittivity was typically 5% from the measured one (12 crystals, whose mean errors reached 10%), and the static one typically 7% (15, many measured at room temperature, whose mean errors reached 21%)."}, "notes": ["Perturbation theory here doesn't take r²SCAN with spin, so the electronic permittivity is HSE06's, on the same structure.", "The indices and the reflectance, at normal incidence, hold well below the gap and above the vibrations, and the polarisability is by Clausius and Mossotti's relation. A single permittivity is a mean over directions, and the single index and the reflectance follow from the mean electronic permittivity. The principal indices are listed lowest first, and the birefringence is their spread.", "Tensors have x along a and y in the plane of a and b, and a Born tensor is that of the atom at its site's listed position, with a row for each direction of the field.", "The listed frequencies are harmonic, at Γ and transverse, with each degenerate set given once. Stability away from Γ wasn't calculated.", "The values leave out spin–orbit coupling.", "The remaining notes are on the crystal's structure and ground state.", "r²SCAN binds trivalent Yb too weakly, by about 0.6 eV for each Yb atom beyond its usual error, and divalent YbCl₂ by 0.4, in our tests against measurement. It also puts Yb's filled 4f levels too high, which narrows the gap of a compound of divalent Yb or closes it.", "Beside the open 4f shell of trivalent Ce, Eu or Yb, the gap in r²SCAN usually opens at the 4f levels, and was 4 to 8 times too narrow in our tests on five oxides.", "With spin–orbit coupling a gap in r²SCAN is usually too narrow, so it needn't be nearer the real one than the gap without.", "r²SCAN can choose the wrong magnetic order, or give one to a crystal that really has none."], "caution": "Some of these results are doubtful; see the notes after them.", "structure": {"cell": {"a": 3.426, "c": 19.375}, "sites": [["Rb", "3a", 0, 0, 0], ["Yb", "3b", 0, 0, 0.5], ["O", "6c", 0, 0, 0.2244]], "relaxed_in": "r²SCAN", "starting_structure": "a measured one from the Crystallography Open Database"}, "values": {"static_permittivity": 12.7, "electronic_permittivity": 3.38, "ionic_permittivity": 9.31, "refractive_index": 1.84, "principal_refractive_indices": [1.776, 1.869, 1.869], "birefringence": 0.093, "reflectance_below_the_gap": 0.087, "electronic_polarisability_Å3_per_formula_unit": 6.94, "static_permittivity_tensor": [[14.4, 0, 0], [0, 14.4, 0], [0, 0, 9.2]], "electronic_permittivity_tensor": [[3.49, 0, 0], [0, 3.49, 0], [0, 0, 3.15]], "born_charges_e": [{"site": "Rb", "mean": 1.3, "tensor": [[1.07, 0, 0], [0, 1.07, 0], [0, 0, 1.75]]}, {"site": "Yb", "mean": 3.4, "tensor": [[3.99, 0, 0], [0, 3.99, 0], [0, 0, 2.21]]}, {"site": "O", "mean": -2.35, "tensor": [[-2.53, 0, 0], [0, -2.53, 0], [0, 0, -1.98]]}], "infrared_active_frequencies_cm-1": [71, 147, 254, 338], "permittivity_that_each_adds": [0.33, 0.99, 6.97, 1.03], "other_optical_frequencies_cm-1": [343, 485], "highest_polar_longitudinal_frequency_cm-1": 509}, "ground_state": {"method": "r²SCAN", "program": "dft", "energy_above_hull_meV_per_atom": 0, "magnetic_order": "ferromagnetic", "kind_of_order_is_decided_in_this_method": false}, "notes_on_the_results": {"notes": ["Of the 9.31 that the ions add to the mean permittivity, 6.97 comes from the vibration at 254 cm⁻¹ (kinetic energy 87% O and 12% Yb), 1.03 from that at 338 cm⁻¹ (80% O and 19% Yb) and 0.99 from that at 147 cm⁻¹ (70% Rb and 21% Yb). The lowest vibration that adds 0.1 or more is at 71 cm⁻¹ (70% Rb and 28% Yb), and adds 0.33. The polar vibrations' mean frequency, weighted by what each adds and taken over inverse squares, is 202 cm⁻¹.", "The lowest optical vibration's kinetic energy is 70% Rb and 28% Yb, and the highest one's 100% O.", "Where the gap without exact exchange is narrow or closed, as it is here, HSE06's electronic permittivity can be far off.", "The structure's symmetry forbids piezoelectricity.", "For comparison, the crystal was relaxed again and calculated wholly in PBEsol, with a U of 5.4 eV on Yb. Its volume there is 2.0% smaller. Its gap on the k-mesh is then 1.74 eV. That gives a mean electronic permittivity of 3.93 and a static one of 14.6, with the lowest vibration at 70 cm⁻¹. That relaxation, and any run in PBEsol with phonons or Berry phases, count in this record's times, but not in its values.", "The remaining notes are on the crystal's structure and ground state.", "The magnetic order is undecided, since the lowest states are too close to rank with confidence."]}, "run_times": {"this_property": ["r²SCAN finite-difference Γ-point phonons with their ground state (4 atoms, 432 k-points, spin-polarised): 32 s on 16 vCPUs (AMD EPYC).", "r²SCAN single point with Berry-phase polarisation (4 atoms, 11×11×11 k-mesh, spin-polarised): 75 s on 4 vCPUs (Intel Xeon).", "r²SCAN single point with Berry-phase polarisation, 4 runs (4 atoms, 11×11×11 k-mesh, spin-polarised): 36 to 63 s each on 16 vCPUs, summing to 3.1 min.", "HSE06 single point (4 atoms, 196 k-points, spin-polarised): 69 s on 16 vCPUs (Intel Xeon).", "HSE06 DFPT permittivity and Born charges with their ground state (4 atoms, 196 k-points, 256-point k-mesh for the field's response in a reduced basis, 672-point k-mesh for the sum of the electric susceptibility, 4×4×4 k-mesh for the exact exchange in that response, spin-polarised): 7.5 min on 32 vCPUs (AMD EPYC).", "PBEsol+U single point, 5 runs (4 atoms, spin-polarised): from 3 s (100 k-points, light settings) to 15 s (722 k-points) on 4 vCPUs (AMD EPYC), summing to 33 s.", "PBEsol+U search for the lowest filling of the orbitals, 2 runs (4 atoms, 49 k-points, spin-polarised, light settings): 2 to 10 s each on 4 vCPUs (AMD EPYC).", "PBEsol+U relaxation (4 atoms, 196 k-points, spin-polarised, 5 steps): 21 s on 4 vCPUs (AMD EPYC).", "PBEsol+U single point with band energies, 3 runs (4 atoms, 722 k-points, spin-polarised): from 11 s (bands at 7 k-points) to 22 s (bands at 100 k-points) on 4 vCPUs (AMD EPYC), summing to 45 s.", "PBEsol+U DFPT Γ-point phonons, permittivity and Born charges with their ground state (4 atoms, 256 k-points, 256-point k-mesh for the field's response in a reduced basis, 864-point k-mesh for the sum of the electric susceptibility, spin-polarised): 1.8 min on 4 vCPUs (AMD EPYC).", "Together these used 5.6 vCPU-hours."]}}